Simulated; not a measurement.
{"formula": "SrMgPt2Ga4", "space_group": "Amm2", "property": "Bader charges", "method": {"name": "r²SCAN, with Bader's analysis of the density", "program": "our DFT code", "known_error": "In our tests on over 100 crystals, our DFT code's and VASP's mean charges of an element differed by 0.01 e in the median, and by about 0.3 e at most, in perchlorates, where our DFT code's match a calculation with all the electrons."}, "notes": ["Sites are numbered by element in the order of the structure's list, and are given only where an element's atoms differ by 0.05 e or more.", "A Bader charge is not an oxidation state: in a salt it's usually smaller, and in an alloy it also counts how the atoms share the space.", "Our own script averages the atoms' charges, and gives any maximum of the density on a bond between two like atoms of a non-metal or metalloid to those atoms.", "Electrons between the atoms, as in an electride, count as an atom's unless the density has a maximum there.", "The values leave out spin–orbit coupling."], "structure": {"cell": {"a": 7.181, "b": 4.238, "c": 9.92}, "sites": [["Sr", "2a", 0, 0, 0], ["Mg", "2b", 0.5, 0, 0.1425], ["Pt", "2a", 0, 0, 0.2842], ["Pt", "2b", 0.5, 0, 0.8618], ["Ga", "4c", 0.2098, 0, 0.7109], ["Ga", "4c", 0.3118, 0, 0.4237]], "relaxed_in": "r²SCAN", "starting_structure": "a calculated one from the Open Quantum Materials Database"}, "values": {"mean_charges_e": {"Sr": 1.33, "Mg": 1.58, "Pt": -1.68, "Ga": 0.11}, "charges_of_unlike_sites_e": {"Pt1": -1.42, "Pt2": -1.94, "Ga1": 0.04, "Ga2": 0.18}, "mean_basin_volumes_Å3": {"Sr": 16.8, "Mg": 7.2, "Pt": 26.8, "Ga": 18.4}}, "ground_state": {"method": "r²SCAN", "program": "our DFT code", "energy_above_hull_meV_per_atom": 104, "magnetic_order": "none"}, "run_times": {"this_property": ["Our DFT code, r²SCAN single point with Bader charges (8 atoms, 600 k-points): 38 s on 4 vCPUs (AMD EPYC)."]}}